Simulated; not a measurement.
{"formula": "TiVS3", "space_group": "R-3", "property": "Bader charges", "method": {"name": "r²SCAN, with Bader's analysis of the density", "program": "our DFT code", "known_error": "In our tests on over 100 crystals, our DFT code's and VASP's mean charges of an element differed by 0.01 e in the median, and by about 0.3 e at most, in perchlorates, where our DFT code's match a calculation with all the electrons."}, "notes": ["A Bader charge is not an oxidation state: in a salt it's usually smaller, and in an alloy it also counts how the atoms share the space.", "Our own script averages the atoms' charges, and gives any maximum of the density on a bond between two like atoms of a non-metal or metalloid to those atoms.", "The remaining notes are on the crystal's structure and ground state.", "r²SCAN can choose the wrong magnetic order, or give one to a crystal that really has none."], "caution": "The crystal's structure or ground state is in some doubt; see the notes after the results.", "values": {"mean_charges_e": {"Ti": 1.81, "V": 1.42, "S": -1.08}, "mean_basin_volumes_Å3": {"Ti": 9.0, "V": 10.1, "S": 23.1}}, "structure": {"cell": {"a": 6.048, "c": 16.766}, "sites": [["Ti", "6c", 0, 0, 0.1651], ["V", "6c", 0, 0, 0.3384], ["S", "18f", 0.0039, 0.327, 0.7503]], "relaxed_in": "r²SCAN", "starting_structure": "a calculated one from the Alexandria database"}, "ground_state": {"method": "r²SCAN", "program": "our DFT code", "energy_above_hull_meV_per_atom": 39, "magnetic_order": "antiferromagnetic"}, "notes_on_the_results": {"notes": ["The remaining notes are on the crystal's structure and ground state.", "The crystal's relaxation began in space group P-1 with 10 atoms in the primitive cell, and ended within 0.03 Å of the higher symmetry of space group R-3.", "Calculated moments can open a gap as narrow as this crystal's in one that is really a metal, as r²SCAN's do in TaSe₂, though a real gap may also be wider."]}, "run_times": {"this_property": ["Our DFT code, r²SCAN single point with Bader charges (20 atoms, 108 k-points, spin-polarised): 49 s on 16 vCPUs (AMD EPYC)."]}}